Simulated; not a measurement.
{"material": "amorphous Sn₆₄Zn₂₅Ge₁₁ oxide", "nominal_atomic_percent": {"Ge": 4.0, "O": 63.64, "Sn": 23.27, "Zn": 9.09}, "how_its_cells_were_made": "The learned potential PET-MAD-S 1.6 cooled 6 melts of about 99 atoms (starting temperature 3300 to 3700 K) at 72 to 81 K/ps, with its pressure corrected to DFT's, to 45% of their starting temperature, and then to 300 K in a few ps. VASP, in r²SCAN+rVV10 without spin, then relaxed each glass's atoms and volume at 0 K. Springs kept the hot anions from pairing. So fast a quench leaves more disorder than a real glass has, and the composition may really crystallise or unmix.", "cell": "Number 2 of 6. One cell's values scatter about the glass's.", "atoms_in_the_cell": {"Ge": 4, "O": 63, "Sn": 23, "Zn": 9}, "structure": {"method": "A learned potential's quench, last relaxed in r²SCAN+rVV10 by our DFT code.", "cubic_cell_side_angstrom": 10.704, "positions_angstrom": {"Ge": [[5.48, 4.47, 10.26], [1.16, 10.57, 6.13], [2.28, 3.59, 0.88], [5.22, 9.6, 5.69]], "O": [[0.59, 6.6, 6.56], [2.13, 1.04, 5.11], [4.28, 5.64, 2.35], [8.11, 9.34, 10.51], [7.85, 7.16, 8.66], [5.66, 2.01, 3.58], [3.96, 2.63, 6.63], [1.64, 7.4, 0.87], [1.23, 5.03, 9.36], [7.11, 0.98, 8.74], [0.51, 1.7, 3.0], [5.96, 9.25, 1.45], [3.89, 8.68, 10.52], [6.01, 3.78, 1.13], [10.02, 8.57, 1.66], [5.77, 9.05, 8.96], [6.38, 10.36, 4.5], [1.16, 6.93, 3.61], [3.69, 0.26, 1.92], [6.45, 2.99, 6.77], [3.36, 5.3, 7.21], [3.39, 6.82, 4.95], [1.8, 8.92, 5.85], [9.37, 3.44, 1.07], [3.27, 4.03, 4.61], [7.03, 6.85, 1.34], [0.46, 3.92, 4.9], [2.21, 10.59, 7.79], [9.09, 2.95, 8.18], [1.52, 9.78, 2.86], [1.34, 10.14, 10.53], [3.49, 4.45, 10.68], [8.92, 9.61, 7.23], [5.99, 4.35, 4.46], [10.41, 10.14, 4.95], [6.15, 5.62, 7.06], [4.86, 0.02, 6.96], [4.55, 0.56, 9.54], [8.46, 9.67, 3.31], [2.39, 7.73, 8.61], [1.18, 4.57, 1.95], [5.23, 6.25, 10.03], [3.21, 2.84, 2.2], [8.98, 7.43, 5.57], [4.3, 8.22, 7.03], [6.62, 8.54, 6.14], [6.6, 1.01, 1.15], [10.49, 8.3, 9.08], [3.65, 8.13, 2.34], [8.1, 1.02, 5.85], [9.65, 5.45, 3.29], [1.58, 3.04, 7.78], [4.04, 9.7, 4.41], [4.92, 3.44, 8.93], [0.14, 1.08, 6.91], [9.69, 0.46, 1.23], [8.43, 4.24, 5.67], [8.46, 2.55, 3.31], [10.06, 0.72, 9.38], [1.44, 2.41, 10.6], [9.96, 6.26, 0.18], [9.47, 5.51, 7.61], [7.24, 4.56, 9.63]], "Sn": [[4.89, 3.78, 2.82], [7.76, 4.4, 7.67], [6.44, 10.43, 10.29], [5.05, 7.26, 1.14], [10.06, 9.73, 10.55], [8.95, 0.99, 7.71], [10.29, 10.49, 2.97], [8.29, 9.63, 5.28], [9.44, 7.62, 7.53], [9.95, 5.59, 5.34], [2.55, 8.41, 4.02], [2.61, 9.39, 1.12], [1.01, 6.88, 9.8], [4.77, 4.43, 6.08], [5.29, 1.7, 7.97], [0.04, 6.67, 1.97], [7.3, 2.68, 4.88], [6.08, 7.46, 7.86], [10.26, 3.47, 2.92], [2.03, 2.89, 5.84], [2.53, 7.07, 6.74], [5.53, 0.13, 2.7], [3.72, 9.53, 8.64]], "Zn": [[10.24, 2.03, 0.18], [10.67, 4.04, 8.35], [2.42, 1.19, 3.09], [8.05, 6.19, 10.5], [7.66, 2.6, 1.4], [1.33, 1.22, 8.88], [2.62, 5.56, 3.49], [7.91, 8.56, 1.74], [2.93, 4.17, 8.76]]}}, "density": {"method": "The volume that VASP's r²SCAN+rVV10 gave after the learned potential's quench.", "known_error": "It was 4% from the measured density (root mean square) in 45 oxide glasses and dense films.", "g_per_cm3": 6.25}, "thermal_conductivity": {"method": "Calculated by the harmonic theory of Allen and Feldman, in r²SCAN+rVV10 without spin, by our plane-wave PAW DFT code. That relaxed the cell's atoms again at its volume, to 0.003 eV/Å, and found its force constants by perturbation theory, at 500 eV and Γ. They were interpolated to 4×4×4 wavevectors, with the long-ranged forces of the Born charges. A mode's diffusivity sums its couplings to the others by the heat flux, and we gave that sum's delta function a Gaussian's standard deviation of 1.1 meV, which is four spacings of the lower half of the modes. The modes have Bose–Einstein statistics, and the structure is frozen at every temperature. Anharmonicity, the long free paths of sound waves, any electrons' heat and a film's interfaces are left out.", "known_error": "It usually reads low, and it failed its check on films. For about 55 bulk oxide glasses at room temperature, it gave a median 0.8 of the measured value, and 0.65 to 1.1 for eight in ten. About a quarter of those were measured as diffusivities, which we multiplied by our own heat capacities. For 19 oxide and nitride films the median was 0.8 too, but that range was 0.5 to 1.6, and it predicted the changes between one laboratory's films no better than assuming none. In–Zn and In–Ga–Zn oxides read 0.45 to 0.75, and no oxide of Hf or Zr could be checked. Other temperatures are nearly unchecked, and the cold values can be much lower still, as Si₃N₄'s was at 100 K.", "at_300_k_w_per_m_k": 0.843, "along_x_y_and_z_at_300_k_w_per_m_k": [0.879, 0.8, 0.85], "by_temperature_w_per_m_k": {"100 K": 0.452, "150 K": 0.609, "200 K": 0.716, "250 K": 0.791, "300 K": 0.843, "400 K": 0.907, "500 K": 0.943, "600 K": 0.963}}, "dielectric_response": {"method": "Perturbation theory in r²SCAN+rVV10 by our DFT code, on a shifted 2×2×2 mesh, with the ions' part from the harmonic modes at Γ. One soft mode can dominate that part in a cell.", "known_error": "These weren't themselves checked against measurements. In 356 oxide cells both constants were a median 2% above those of a method in VASP, whose static constant erred by about 25% against measured oxides. That one was 1.6 to 1.8 times too high for five of nine films with much La or Zr, and only 0.4 to 0.6 of the four highest measured constants, those of Nb₂O₅, SrTa₂O₆, LaLuO₃ and a bismuth borate.", "electronic_dielectric_constant": 4.2, "static_dielectric_constant": 13.8, "mean_born_charges_e": {"Ge": 3.71, "O": -2.06, "Sn": 4.13, "Zn": 2.22}}, "run_times": ["r²SCAN+rVV10 relaxation, perturbation theory with a field and Allen–Feldman sums in our DFT code (99 atoms): 679 s on 16 vCPUs (AMD EPYC)."]}